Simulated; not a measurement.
{"step": "SiClCH2CHCH2* → SiCH2CHCH2* + Cl*", "face": "NiSi₂(111)", "about": "Part of a network of reactions for the thermal atomic layer deposition of NiSi2 on itself. The slab was cut from the crystal at rev-vdW-DF2's lattice (a = 5.437 Å), and is 10.9 Å thick, with its lowest 50% of atoms held and Si outermost. In rev-vdW-DF2 it had the lowest surface energy of 18 endings of 9 low-index faces that aren't polar, each in its smallest cell, at chemical potentials midway between those of the film's equilibria with its two neighbouring solids. In rev-vdW-DF2's tests of this slab with Cl, CO and an adatom, a finer k-mesh than the energies' moved an energy of adsorption by up to 0.02 eV (2.5%), a wider cell (where the site was the same) by 0.009 eV (1.1%), and more held layers by 0.01 eV (1.2%), where the percentages are of those energies' mean size.", "method": "Plane-wave PAW DFT in our DFT code. rev-vdW-DF2 made the structures and vibrations, from starts that learned potentials proposed, and r²SCAN+rVV10, optB88-vdW and RPBE are single points on those structures. optB88-vdW is close kin to rev-vdW-DF2, so their agreement shows little, and RPBE has no dispersion, so it binds large fragments too weakly. A star marks what is adsorbed. Each fragment is alone in its cell on a clean face, where a film that grows is crowded and rough. Energies are electronic, with no zero-point energy unless they say so. The slab is Ni36Si72, with its lowest 54 atoms held, in a cell of 1.15 nm² by 27.5 Å, with a dipole correction. Its k-mesh is 2×2 shifted for structures and 3×3 shifted for energies, which are extrapolated from a Gaussian smearing of 0.2 eV. Each energy had a search for lower electronic states. rev-vdW-DF2's also tested for a magnet, and the other methods have spin only where it found one. Wavenumbers are with the slab held still, so by the reduced mass the stretch of a bond to one of its atoms is too low, by up to about half where that atom is much the lighter. Reactants and products are each at their lowest found, and apart, from runs that aren't among those timed here. Atoms count as bonded within 1.22 times the sum of their covalent radii plus 0.1 Å, and hollows of different stacking aren't told apart.", "search": "The learned potential PET-MAD began 18 scans and 40 guesses with the bonds half made, and refined the lowest, which it also tried at 24 other places. Another learned potential climbed from 32 copies of the lowest tops. DFT tried 2 of the lowest paths, and a lower one may exist. Moves between sites and conformers are taken to be faster than the step. One calculator jumped between all these structures, which is the likely cause of any warning on its trajectory's energy.", "known_errors": ["Against 15 barriers of small molecules on Ru, Rh, Ir and NiAl, derived from measurements (three are those of functionals that match molecular beams, one of them RPBE), the mean absolute error was 0.41 eV (46% of the mean size) in rev-vdW-DF2, 0.50 (55%) in r²SCAN+rVV10, 0.35 (39%) in optB88-vdW and 0.16 (18%) in RPBE. On average rev-vdW-DF2 put the 7 from the gas 0.56 eV (77%) too low, the 5 splittings on the surface 0.29 eV (31%) too low and the 3 recombinations 0.28 eV (22%) too high. In rev-vdW-DF2, 29 differences between them of over 0.2 eV (0.87 on average) were 58% off, and 86% had the right sign. So rev-vdW-DF2 missed our pass mark (0.2 eV and 25%, with differences under 50% off and 85% right in sign). RPBE met it. Trends between faces are barely tested. No measured case had a halogen, a precursor or a large ligand, or was on Mo or a silicide.", "A random 162 steps were searched again on PET-MAD alone, about three times as hard and from another seed. In rev-vdW-DF2 its top was over 0.1 eV lower (about 14% of a typical barrier) in 24, and that much higher in 11. Only 10 of the lower ones were converged saddles that lead to the products, and those were at most 0.5 eV lower.", "As a test of the program alone, VASP made r²SCAN+rVV10 single points on the same structures for 1099 steps of smaller fragments without spin. Its barriers differed from our DFT code's by a mean 0.004 eV (0.6% of their mean size), and by at most 0.03."], "outcome": "The top is a saddle that was converged on DFT's forces, with a negative curvature along its mode. DFT relaxations from its two sides gave the structures before and after it. Those could stop at 0.05 eV/Å, so either may be a shelf and no true minimum.", "top_above_the_reactants_eV": {"rev-vdW-DF2": 0.57, "r²SCAN+rVV10": 0.69, "optB88-vdW": 0.57, "RPBE": 0.62, "range": "0.12 eV, 20% of their mean size (0.12 eV without RPBE)"}, "reaction_energy_eV": {"rev-vdW-DF2": -0.04, "r²SCAN+rVV10": -0.07, "optB88-vdW": -0.06, "RPBE": -0.07, "range": "0.03 eV, of values near zero (0.03 eV without RPBE)", "signs": "agree"}, "rates": {"about": "By transition-state theory, at kT/h over the highest in free energy of the top and the two sides, with no tunnelling, diffusion or count of equivalent paths. Where two fragments meet, a constant is per site, and is to be multiplied by both coverages. The adsorbate's atoms vibrate harmonically on a rigid slab, with imaginary modes and those under 50 cm⁻¹ raised to that, which understates the entropy of what is loosely bound.", "°C": [200, 300, 400], "forward": {"rev-vdW-DF2_zero_point_change_to_the_top_eV": -0.02, "rev-vdW-DF2_prefactor_over_the_top_at_300_°C_per_s": "2.9e+12", "log10_rate_constant_per_s": {"rev-vdW-DF2": [6.6, 7.6, 8.4], "r²SCAN+rVV10": [5.3, 6.6, 7.5], "optB88-vdW": [6.6, 7.6, 8.4], "RPBE": [6.1, 7.2, 8.0], "range": [1.3, 1.0, 0.9], "range_without_RPBE": [1.3, 1.0, 0.9]}}, "backward": {"rev-vdW-DF2_zero_point_change_to_the_top_eV": -0.01, "rev-vdW-DF2_prefactor_over_the_top_at_300_°C_per_s": "2.5e+12", "log10_rate_constant_per_s": {"rev-vdW-DF2": [6.0, 7.1, 7.9], "r²SCAN+rVV10": [4.4, 5.8, 6.8], "optB88-vdW": [5.7, 6.9, 7.7], "RPBE": [5.2, 6.5, 7.4], "range": [1.6, 1.3, 1.1], "range_without_RPBE": [1.6, 1.3, 1.1]}}}, "in_rev-vdW-DF2": {"apart": {"SiClCH2CHCH2*": "C to 1 Si (×2); Si to 1 Ni and 2 Si", "SiCH2CHCH2*": "C to 1 Si (×2); Si to 1 Ni and 2 Si", "Cl*": "Cl to 1 Si"}, "along_the_path": {"before": {"eV_against_the_top_on_the_structures_mesh": -0.59, "parting_Si9–Cl10_Å": 2.11, "bonded": "C to 1 Si (×2); Si to 1 Ni and 2 Si"}, "top": {"eV_against_the_top_on_the_structures_mesh": 0.0, "parting_Si9–Cl10_Å": 2.63, "bonded": "C to 1 Si (×2); Si to 1 Ni and 2 Si; Cl to 1 Si"}, "after": {"eV_against_the_top_on_the_structures_mesh": -0.57, "parting_Si9–Cl10_Å": 4.03, "bonded": "C to 1 Si (×2); Si to 1 Ni and 2 Si; Cl to 1 Si"}}, "at_the_top": {"bonds_to_the_slab_Å": {"C1–Si(s)": [1.99], "C4–Si(s)": [2.0], "Si9–Si(s)": [2.36, 2.4], "Si9–Ni(s)": [2.37], "Cl10–Si(s)": [2.42]}, "own_bonds_Å": {"C1–C4": 1.57, "C4–C6": 1.55, "C6–Si9": 1.92, "Si9–Cl10": 2.63}, "bader_charge_e": -1.29, "bader_charges_e": {"C1": -0.58, "C4": -0.52, "C6": -0.64, "Si9": 0.94, "Cl10": -0.61}, "work_function_eV": {"clean": 4.74, "with_it": 4.4}, "d_band_centre_of_the_bonded_atoms_when_clean_eV": -2.67, "largest_move_of_a_slab_atom_Å": 0.33, "wavenumbers_cm-1": "167i 94 127 139 168 196 257 281 301 362 458 561 635 662 719 828 951 1017 1076 1085 1144 1162 1235 1374 1385 2914 2924 2939 2974 2985", "structure_Å": "C1 0.00 0.00 1.87; H2 -0.37 0.76 2.58; H3 -0.33 -0.98 2.26; C4 1.57 0.06 1.86; H5 1.87 0.99 2.37; C6 2.25 -1.12 2.59; H7 3.26 -0.83 2.92; H8 1.69 -1.43 3.49; Si9 2.46 -2.59 1.37; Cl10 2.50 -5.08 2.25; Si(s) -1.03 0.27 0.20; Si(s) 2.37 0.31 0.05; Ni(s) 2.51 -1.87 -0.89; Si(s) 0.59 -3.08 0.03; Si(s) 4.44 -3.02 0.08; Si(s) 2.56 -6.24 0.13"}}, "run_times": ["a search for a fragment's poses with the learned potential PET-MAD (118 atoms): 962 s on 16 vCPUs (AMD EPYC).", "a search for a step's saddles with the learned potential PET-MAD (118 atoms): 653 s on 16 vCPUs (AMD EPYC).", "rev-vdW-DF2 search for a saddle and its ends in our DFT code, with the learned potential PET-MAD choosing the steps (118 atoms): 491 s on 16 vCPUs (AMD EPYC).", "rev-vdW-DF2 relaxation of a slab in our DFT code (108 atoms): 33 s on 16 vCPUs (AMD EPYC).", "rev-vdW-DF2 single point on a slab in our DFT code, with a search for lower electronic states, 3 runs (108 to 118 atoms): 26 to 305 s each on 16 vCPUs (AMD EPYC).", "r²SCAN+rVV10 single point on a slab in our DFT code, with a search for lower electronic states, 2 runs (108 to 118 atoms): 128 to 177 s each on 16 vCPUs (AMD EPYC).", "optB88-vdW single point on a slab in our DFT code, with a search for lower electronic states, 2 runs (108 to 118 atoms): 47 to 59 s each on 16 vCPUs (AMD EPYC).", "RPBE single point on a slab in our DFT code, with a search for lower electronic states, 2 runs (108 to 118 atoms): 45 to 60 s each on 16 vCPUs (AMD EPYC).", "searches for saddles and their ends with a learned potential, and not DFT (118 atoms): 27 s on one shared H100.", "rev-vdW-DF2 force constants of an adsorbate by finite differences in our DFT code, 2 runs (118 atoms): 470 to 497 s each on 16 vCPUs (AMD EPYC)."]}